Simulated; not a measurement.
{"formula": "Sc3Zr3MnAs2", "space_group": "P-62m", "property": "magnetic ground state among collinear orders", "method": {"name": "r²SCAN", "program": "dft", "known_error": "On metals of V to Ni other than oxides and halides in our tests, it told rightly whether a magnet has a net moment or is an antiferromagnet in 82 of 96, made strong magnets' net moments 14% too large on average, and gave moments to 13 of 22 that have no magnetic order. Its competing phases and elements may have used any of our builds. Put on one zero, their energies agreed within 0.13 meV per atom in nine of ten, but about one magnetic run in fifty ended in another state."}, "notes": ["The moments are spins alone, and a site's is that within a sphere whose radius is about 0.4 of its atom's shortest bond.", "The polarisation is averaged over about 0.1 eV.", "Moments that are too large can reverse the polarisation's sign, as they do in iron.", "In our tests r²SCAN made most magnetic metals' net moments too large, a few by over half. A weak moment can be several times too large, and even a large one may not be real."], "caution": "Some of these results are doubtful; see the notes after them.", "values": {"magnetic_order": "ferromagnetic", "kind_of_order_is_decided_in_this_method": true, "net_moment_μB_per_formula_unit": 1.34, "magnetisation_T": 0.088, "site_moments_μB": {"Sc": -0.21, "Zr": -0.12, "Mn": 3.1}, "spin_polarisation_at_fermi_level_percent": 23, "list_of_orders": [{"order": "parallel spins", "energy_meV_per_magnetic_atom": 0}, {"order": "spins opposed in none of the Mn–Mn pairs at 3.77 Å and 1/3 at 7.37 Å", "energy_meV_per_magnetic_atom": 13.3}, {"order": "spins opposed in none of the Mn–Mn pairs at 3.77 Å and 2/3 at 7.37 Å", "energy_meV_per_magnetic_atom": 29}, {"order": "spins opposed in all of the Mn–Mn pairs at 3.77 Å and 2/3 at 7.37 Å", "energy_meV_per_magnetic_atom": 33}]}, "structure": {"cell": {"a": 7.375, "c": 3.773}, "sites": [["Sc", "3f", 0.2513, 0, 0], ["Zr", "3g", 0.5935, 0, 0.5], ["Mn", "1b", 0, 0, 0.5], ["As", "2c", "1/3", "2/3", 0]], "relaxed_in": "r²SCAN", "starting_structure": "a calculated one from the Open Quantum Materials Database"}, "ground_state": {"method": "r²SCAN", "program": "dft", "energy_above_hull_meV_per_atom": 74}, "notes_on_the_results": {"notes": ["By their coarse meshes of k-points, the list's energies can be several meV off.", "This is the lowest state found from five collinear starts. The list's distances and energies, per Mn, are from rougher runs with fewer k-points, on the structure relaxed from parallel spins. With the two compared states relaxed and with the full k-points, the best other state of short period (spins opposed in all of the pairs at 3.77 Å and 2/3 at 7.37 Å) lies 28 meV per Mn higher. An order that turns over less often, as with two layers up and two down, or unevenly, as with one spin in four, lies closer to parallel spins, at +17.9 meV per Mn with the full k-points, but isn't counted as the best other state. The list leaves out further states, from +75 up."]}}